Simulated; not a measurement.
{"formula": "KLiSr2Cl6", "space_group": "R3", "property": "orbital make-up of the electronic states", "method": {"name": "r²SCAN+rVV10, with Löwdin's projections of the states", "program": "our DFT code", "known_error": "In our tests on 61 crystals, our DFT code and VASP agreed within 0.05 eV on a centre and 1 point on a share nine times in ten, but another choice of orbitals often changes a share by 10 to 60% of itself, and typically moves a centre by 0.1 eV, or by 0.3 for an early metal's d and 0.7 for a metal's p."}, "notes": ["Our DFT code projects the states on free atoms' orbitals, made orthogonal by Löwdin's method, and our own script averages over energy, so counts and shares are approximate.", "A shell's centre is the mean energy of the middle 80% of its filled states, over all its element's atoms, and its marks are the means around their 10% and 90% points. Its count includes its share of the bonds, so a formally empty shell has one too.", "Energies are from the valence-band top, and states are counted down to −17 eV. A shell may have gaps between its marks, so its centre is a mean and needn't be a level. Weight in a distant band can pull a mark far out, and the centre too.", "The shares of the highest filled and the lowest empty state are means over any states that are degenerate with them. Those within 0.3 eV can differ, since a flatter band nearby can outweigh that state.", "The empty d shell of Sr is projected on for the shares, and not for the counts.", "The d shell of Sr is wide enough to take in part of the neighbours' states, so its weight in the filled states can be too high.", "The remaining notes are on the crystal's structure and ground state.", "The gap of a halide in r²SCAN+rVV10 is typically 25 to 35% too narrow, by our tests."], "caution": "Some of these results are doubtful; see the notes after them.", "values": {"filled_shells": {"K 3p": {"electrons_per_atom": 6.0, "centre_eV": -10.75, "lower_mark_eV": -10.9, "upper_mark_eV": -10.7}, "Cl 3p": {"electrons_per_atom": 5.8, "centre_eV": -0.75, "lower_mark_eV": -1.6, "upper_mark_eV": -0.1}}, "shares_within_0.3_eV_of_the_valence_band_top_percent": {"Cl 3p": 98, "Sr 4d": 1, "the rest": 1}, "shares_within_0.3_eV_of_the_conduction_band_bottom_percent": {"Sr 4d": 3, "Cl 3p": 2, "the rest": 95}, "shares_of_the_highest_filled_state_percent": {"Cl 3p": 98, "Sr 4d": 1, "the rest": 1}, "shares_of_the_lowest_empty_state_percent": {"Sr 4d": 2, "the rest": 98}}, "structure": {"cell": {"a": 7.221, "c": 19.174}, "sites": [["K", "3a", 0, 0, 0], ["Li", "3a", 0, 0, 0.4855], ["Sr", "3a", 0, 0, 0.2864], ["Sr", "3a", 0, 0, 0.796], ["Cl", "9b", 0.0258, 0.3308, 0.555], ["Cl", "9b", 0.0185, 0.7288, 0.3955]], "relaxed_in": "r²SCAN+rVV10", "starting_structure": "a calculated one from the Alexandria database"}, "ground_state": {"method": "r²SCAN+rVV10", "program": "our DFT code", "energy_above_hull_meV_per_atom": 89, "magnetic_order": "none"}, "notes_on_the_results": {"notes": ["The highest energy at which K 3p holds most of the states is −10.67 eV, and the next band begins 8.80 eV above that.", "The rest of the states lies in shells that aren't named, such as most elements' outer s, or in no orbital, as between the atoms. At the conduction-band bottom it is so large that the named shells are a poor description. Most metals' empty p shells aren't projected on, so their neighbours' counts and shares take in part of that weight."]}, "run_times": {"this_property": ["Our DFT code, r²SCAN+rVV10 single point with density of states, 2 runs (10 atoms, 5×5×5 k-mesh, 10×10×10 k-mesh for the density of states): 46 to 55 s each on 16 vCPUs (Intel Xeon).", "Of these, the runs added for the analysis of the shells (methods run: r²SCAN+rVV10) used 15 vCPU-minutes.", "Of these, the runs added for the analysis of the band edges (methods run: r²SCAN+rVV10) used 12 vCPU-minutes.", "A calculation may also rest on runs that weren't added for it."]}}